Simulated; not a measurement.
{"formula": "LiZnN", "space_group": "F-43m", "property": "surface energy and band edges", "of": {"face": "(3 1 1)", "terminations": ["half a plane of Li, with N at 0.37 Å beneath it as cut", "half a plane of Li, with Zn at 0.73 Å beneath it as cut"]}, "method": {"name": "r²SCAN on a slab, with HSE06 for the band edges that are marked so", "program": "dft", "known_error": "In our tests on ten faces, ionisation energies were on average 0.4 eV off in HSE06 and 0.8 in r²SCAN, and up to 1.1 and 1.7 too low (MgO), and seven faces' affinities 0.3 and 0.4 eV off on average, and up to 0.9 and 1.2; the surface energy is untested."}, "notes": ["The band edges given are the crystal's own.", "The surface stress is rough: in our test on one face of a metal, it went from 0.8 to 1.9 N/m with the mesh and the thickness.", "The cut leaves half of one plane on each side, and a face that ends in a whole plane can have very different values.", "The cut breaks 15.3 Li–N (2.11 Å) and 15.3 Zn–N (2.11 Å) bonds per nm², for the two new faces together.", "The slab's two sides differ, so its energy and stress are their means, and any pair of numbers is in the order of the terminations.", "The slab is bare and stoichiometric. A learned potential (PET-OMat) chose its cut and starting positions, from which r²SCAN relaxed it, with its middle held. A reconstruction may have been missed."], "caution": "Some of these results are doubtful; see the notes after them.", "values": {"mean_surface_energy_J_per_m2": 1.69, "ionisation_energy_eV": [3.2, 3.65], "electron_affinity_eV": [2.14, 2.6], "ionisation_energy_hse06_eV": [3.56, 3.8], "electron_affinity_hse06_eV": [1.66, 1.9], "work_function_eV": [3.18, 3.63], "mean_tensile_surface_stress_averaged_over_directions_N_per_m": 1.2, "outer_atoms_move_out_from_slab_middle_A": [{"Li": -0.16}, {"Li": 0.01}]}, "structure": {"cell": {"a": 4.863}, "sites": [["Li", "4a", 0, 0, 0], ["Zn", "4b", 0.5, 0.5, 0.5], ["N", "4c", 0.25, 0.25, 0.25]], "relaxed_in": "r²SCAN", "starting_structure": "a measured one from the Crystallography Open Database", "slab": {"atoms": 84, "thickness_A": 20.5, "surface_cell": {"a": 5.96, "b": 6.88, "gamma": 73.2}}}, "ground_state": {"method": "r²SCAN", "program": "dft", "energy_above_hull_meV_per_atom": 0, "magnetic_order": "none"}, "notes_on_the_results": {"notes": ["Relaxing moves Li atoms by up to 1.9 Å, so the values are of a face that has rearranged, and may no longer end as it was cut.", "The slab has no gap, because its faces have states of their own or charge passes between them. Moments or a larger reconstruction could open a gap and lower the energy.", "HSE06 was run on a mesh that is coarse for a slab with no gap, so its band edges are less sure.", "HSE06 changes the step in potential across the face by 0.5 eV, far more than usual, so its band edges are less sure.", "Another cut of this face gives 1.61 J/m², as the mean of its two sides.", "The remaining notes are on the crystal's structure and ground state.", "Learned potentials relaxed some other structures of this formula and put them higher, and DFT didn't calculate them, so one may still be lower.", "At its size, the gap in r²SCAN is typically 20 to 40% too narrow, by our tests, and can be under half the real one."]}, "run_times": {"this_property": ["The learned potential PET-OMat, first guess at the structure, which DFT may not use (3 atoms): 8 s on 4 vCPUs (Intel Xeon).", "The learned potential PET-OMat, screening and relaxations of candidate slabs, 5 runs (at most 128 atoms): from 35 s (1 face) to 3.1 min (7 faces) on 16 vCPUs (AMD EPYC), summing to 7.5 min.", "r²SCAN single point, 11 runs: from 6 s (3 atoms, 324 k-points) to 2.9 min (3 atoms, 11,520 k-points) on 4 vCPUs (Intel Xeon), summing to 5.8 min.", "r²SCAN single point, 19 runs: from 7 s (30 atoms, 36 k-points, cell with vacuum) to 2.9 min (42 atoms, 256 k-points, cell with vacuum) on 16 vCPUs, summing to 16 min.", "r²SCAN relaxation in a fixed cell (27 atoms, 20 k-points, cell with vacuum, 6 steps): 22 s on 4 vCPUs (Intel Xeon 6975P-C).", "r²SCAN relaxation in a fixed cell, 7 runs (cell with vacuum): from 9 s (36 atoms, 35 k-points, 3 steps) to 2.7 min (84 atoms, 42 k-points, 9 steps) on 16 vCPUs (AMD EPYC), summing to 5.7 min.", "r²SCAN single point with band energies (36 atoms, 54 k-points, bands at 37 k-points, cell with vacuum): 25 s on 16 vCPUs (AMD EPYC).", "r²SCAN single point with band energies, 2 runs (3 atoms, bands at 1 k-point): 5 s (8×8×8 k-mesh) and 5 s (6×6×6 k-mesh) on 4 vCPUs (Intel Xeon).", "HSE06 single point (3 atoms, 8×8×8 k-mesh): 5 s on 16 vCPUs (Intel Xeon).", "HSE06 single point, 3 runs (cell with vacuum): from 30 s (27 atoms, 20 k-points) to 96 s (60 atoms, 12 k-points) on 16 vCPUs (AMD EPYC), summing to 3.0 min.", "Together these used 9.0 vCPU-hours.", "These runs were for 6 cuts of its faces together."]}}